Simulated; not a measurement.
{"formula": "SrY2O4", "space_group": "Cmcm", "property": "point defect", "of": {"defect": "O vacancy", "site": ["O", "4c", 0, 0.4545, 0.25]}, "method": {"name": "HSE06 supercell at one k-point, with the atoms held where r²SCAN left them after a search in PBEsol, and corrected for its size", "program": "VASP 6.6.1, with our DFT code for the band gap and the permittivities, and pydefect 0.10.1 for the correction", "known_error": "Seven anion vacancies' levels were 0.5 eV from measured ones on average."}, "notes": ["The remaining notes are on the crystal's structure and ground state.", "The gap in r²SCAN is typically 20 to 30% too narrow, by our tests."], "caution": "Some of these results are doubtful; see the notes after them.", "structure": {"cell": {"a": 3.363, "b": 11.15, "c": 11.096}, "sites": [["Sr", "4c", 0, 0.1128, 0.25], ["Y", "8f", 0, 0.3669, 0.0727], ["O", "4a", 0, 0, 0], ["O", "4c", 0, 0.4545, 0.25], ["O", "8f", 0, 0.2645, 0.6087]], "relaxed_in": "r²SCAN", "starting_structure": "a calculated one from the Alexandria database"}, "values": {"host_band_gap_eV": 4.7, "stable_charges": [2, 1, 0], "further_charges_may_be_stable": true, "transition_levels": [{"charges": "+2/+1", "above_valence_band_eV": 2.94, "below_conduction_band_eV": 1.76}, {"charges": "+1/0", "above_valence_band_eV": 4.44, "below_conduction_band_eV": 0.26}]}, "ground_state": {"method": "r²SCAN", "program": "our DFT code", "energy_above_hull_meV_per_atom": 32, "magnetic_order": "none"}, "notes_on_the_results": {"notes": ["Charges from +2 to 0 were calculated, in a supercell of 70 atoms whose images lie 10.1 Å apart. There, at one mean-value k-point, away from Γ, VASP relaxed seven defect structures with PBEsol, and then, with r²SCAN, the best at each charge that the defect held. A relaxation stops, often at its first step in the second functional, once it is predicted to gain under 4 meV more in the first or 8 meV in the second, and that gain is counted. One that runs out of steps may have up to 50 meV left. The size correction (after Kumagai and Oba) uses a static permittivity of 16.2 to 19.2 by axis. Of three sites it is on the one that is lowest at a charge of +2, by 0.32 and 1.15 eV in PBEsol. Its other charges were started only there, and on another site its levels may differ.", "VASP then ran HSE06 on three of the defect's structures and on the perfect cell, with the atoms held. Those are the states that were stable in r²SCAN or might become so, and the hybrid hasn't tested any other charge. The valence-band top is the perfect cell's highest level, moved by r²SCAN's step from its k-point to the true top, and the gap of 4.7 eV is HSE06's by our DFT code.", "As the Fermi level rises through the gap, the defect's charge goes from +2 to +1, then 0. (+2/+1) lies 2.94 eV above the valence-band top and 1.76 eV below the conduction-band bottom. (+1/0) lies 4.44 eV above the valence-band top and 0.26 eV below the conduction-band bottom. No negative state was found to be stable in the gap.", "Counting from the valence-band top, the study from r²SCAN's energies, in the same gap, has (+2/+1) at 2.93 eV; (+1/0) at 4.51 eV.", "At a charge of +2, its 2 nearest Y (at first 2.20 Å away) move about 0.25 Å outwards, and its 2 nearest Sr (at first 2.44 Å away) move about 0.15 Å outwards. At a charge of +1, with one unpaired electron and 58% of the atoms' spin on two Y, its 2 nearest Y (at first 2.20 Å away) move about 0.15 Å outwards, and its 2 nearest Sr (at first 2.44 Å away) move about 0.1 Å outwards. At a charge of 0, its 2 nearest Y (at first 2.20 Å away) move about 0.05 Å outwards, and its 2 nearest Sr (at first 2.44 Å away) move about 0.05 Å outwards.", "No run was made at a negative charge, since the search stops where PBEsol shows no level of the defect's own for more electrons, so such a state isn't ruled out.", "HSE06 often makes so wide a gap too narrow, by a few tenths of an eV or, in the widest, by over 2 eV, so levels may lie further from one edge or both than is given, and one just inside the true gap may be missed.", "The remaining notes are on the crystal's structure and ground state.", "The crystal lies 32 meV per atom above another structure of this formula, a measured one (COD 2002282) in space group Pnma."]}, "run_times": {"this_property": ["Our DFT code, r²SCAN single point (14 atoms, 48 k-points): 9 s on 4 vCPUs (AMD EPYC).", "Our DFT code, HSE06 single point with band energies (14 atoms, 24 k-points, bands at 1 k-point): 30 s on 16 vCPUs (AMD EPYC).", "Our DFT code, r²SCAN single point with band energies (14 atoms, 96 k-points, bands at 4 k-points): 13 s on 4 vCPUs (AMD EPYC).", "Our DFT code, r²SCAN DFPT Γ-point phonons, permittivity and Born charges with their ground state (14 atoms, 48 k-points, further k-points of its own for the field's response): 28 s on 16 vCPUs (AMD EPYC).", "pydefect, finite-size charge corrections, 9 runs: 1 to 3 s each on 4 vCPUs (AMD EPYC), summing to 22 s.", "Its runs, timed or not, include those on the perfect crystal, and the semilocal search for the defect's structures."]}}